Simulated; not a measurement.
{"title": "Next cycle's ligand exchange, on α-cristobalite SiO₂(101) with 4.9 single silanols per nm²: first HfCl₄ binds at O–H and loses Cl as HCl; then H₂O replaces the grafted group's Cl with OH, releasing HCl (three times); and in this step TiCl₄ binds at the grafted group's O–H and loses Cl as HCl", "sort": "next cycle's ligand exchange", "process": "Steps of this sort occur in a precursor's half-cycle of atomic layer deposition. These molecules and this surface are one of many combinations that were calculated for comparison, and need not be a working process.", "equation": "Hf–O–H* + TiCl₄ → Hf–O–TiCl₃* + HCl", "notation": "A star marks what is bound to the surface. The atoms before a grafted atom count the surface's hydrogens that its ligands have taken, and it may be bonded to more.", "surface": "α-cristobalite SiO₂(101) with 4.9 single silanols per nm², carrying the product of O–H* + HfCl₄ → O–HfCl₃* + HCl, and then of O–HfCl₃* + H₂O → O–HfCl₂(OH)* + HCl, and then of O–HfCl₂(OH)* + H₂O → O–HfCl(OH)₂* + HCl, and then of O–HfCl(OH)₂* + H₂O → O–Hf(OH)₃* + HCl. Its Hf atom is bonded to one O and one OH of the face's own", "molecules": ["HfCl₄, hafnium tetrachloride", "H₂O, water", "TiCl₄, titanium tetrachloride", "HCl, hydrogen chloride"], "series": [{"series": "on α-cristobalite SiO₂(101) with 4.9 single silanols per nm²: first HfCl₄ binds at O–H and loses Cl as HCl; then H₂O replaces the grafted group's Cl with OH, releasing HCl (three times); and in this step MCl₄ binds at the grafted group's O–H and loses Cl as HCl", "what_changes": "the central atom M", "here": "Ti"}, {"series": "on α-cristobalite SiO₂(101) with 4.9 single silanols per nm²: first HfCl₄ binds at O–H and loses Cl as HCl; then H₂O replaces the grafted group's Cl with OH, releasing HCl (three times); and in this step TiL₄ binds at the grafted group's O–H and loses L as HL", "what_changes": "the ligand L", "here": "Cl"}, {"series": "on α-cristobalite SiO₂(101) with 4.9 single silanols per nm², at a grafted M–OH: TiCl₄ binds at O–H and loses Cl as HCl", "what_changes": "the hydroxide or amide that is grafted beneath", "here": "Hf(OH)₃"}], "method": {"slab": "The slab was cut from the bulk crystal, with two sheets of tetrahedra. Its lowest layers are held at the bulk's places, and their cut bonds are capped with H. Its top was annealed with the learned potential PET-MAD-S 1.6, and r²SCAN+rVV10 then chose among several forms. The cell has r²SCAN+rVV10's own lattice constants. For this record DFT relaxed all but the 40 held atoms of the slab's 118 (HfSi₃₂H₁₈O₆₇), in a periodic cell of 12.86 by 12.86 Å at 99° (1.63 nm²) that is 27.5 Å high.", "dft": "Plane-wave PAW DFT in our DFT code, with a cutoff of 540 eV (around which the plane waves fade out), the Γ point alone, Gaussian smearing of 0.01 eV and a dipole correction. Each gas is one molecule in a box, at the same cutoff. Structures were converged on r²SCAN+rVV10's own forces, to 0.03 eV/Å unless a doubt says otherwise, by our optimiser, in which a learned potential only chooses the next point. Each energy is then a single point with a search for lower electronic states, magnetic ones included. The values in HSE06-D3(BJ), rev-vdW-DF2, RPBE and ωB97M-V are such single points on r²SCAN+rVV10's structures, and not those methods' own minima or saddles. RPBE has no dispersion term, so can put a state that dispersion binds, as it does a large adsorbed molecule, far too high.", "search": "Paths were searched with the potential PET-MAD (PET-MAD-S 1.6, learned from r²SCAN without spin), with D3(BJ) added. From 8 choices of reacting atoms it relaxed 224 poses with the bonds half made, tried to climb from 36 of them to saddles, and drove the bonds from 20 other starts, and found 34 paths, repeats included. The choices were of these sorts: at an OH bonded to one Hf, with that group's own hydrogen; at an OH bonded to one Hf, with the proton of a neighbour, an OH bonded to one Hf. A second learned potential made 168 further searches for saddles and relaxed 200 poses of the adsorbed gas. 8 of the lowest paths were then tried in DFT. The record gives one that runs downhill from the gas if there is one, and otherwise the lowest, preferring those without side reactions. Each saddle has a negative curvature in DFT, and was followed down on both sides. A lower path, or another reaction altogether, may exist. Any barrier between the gas and the path's start wasn't searched for in DFT.", "zero_point_terms": "They are harmonic, from the vibrations of 8 atoms at and around the reacting bonds, with all the others held. Each is for r²SCAN+rVV10's own states, and needn't suit a method whose value is between others.", "warnings": "The optimiser's points go through the program's interface for dynamics, which can warn of a trajectory's energy whenever the search jumps to an unrelated structure. A real change of electronic state at a given structure shows against its single point, and is then listed as a doubt."}, "known_errors": ["This sort of step missed our check against measurements. Against 4 measured apparent activation energies, of silanes with silica's OH and of water with Al–CH₃, with zero-point terms added, r²SCAN+rVV10 was off by 0.27 eV on average (31% of their mean size), and too low in 2. On the same structures the error was 0.26 eV (30%) in HSE06-D3(BJ), 0.28 eV (33%) in rev-vdW-DF2, 0.48 eV (56%) in RPBE. Of 5 differences over 0.3 eV between those cases, r²SCAN+rVV10 had the right sign in 3, and was off by 0.45 eV (55%) on average. One reference was measured in supercritical CO₂, and one is our slope through two measured rates. No barrier of a metal precursor, or on a nitride, was checked. As a rough test of energies, one molecule's ligand exchanges in r²SCAN+rVV10 released this share of a whole cycle's measured heat, which includes the film's condensation: 72% for Al₂O₃.", "In 97 random steps of this kind, searched with one potential, a second search with twice the tries found a path more than 0.1 eV lower, or one with no barrier, in 16, where barriers averaged 0.9 eV. Three slower ones hadn't ended, and neither search can find a mechanism that wasn't among its routes.", "On our structures, mostly of non-metals, VASP's single points repeated 133 of r²SCAN+rVV10's barriers to 0.008 eV on average (1% of their mean size), and 159 reaction energies to 0.012 eV (1%). A finer k-mesh moved such values by under 0.01 eV on average (under 1%), and by 0.17 eV at most.", "Energies are electronic ones, extrapolated to no smearing, with no zero-point, thermal or entropy terms and no spin–orbit coupling. They hold for this slab and coverage, and the slab's size wasn't varied for this case."], "doubts": ["Some of these results are doubtful; see the notes after them."], "reacting_bonds": {"site_and_mechanism": "at an OH bonded to one Hf, with that group's own hydrogen", "bonds_to_form": ["H113–Cl121", "Ti119–O111"], "bonds_to_break": ["O111–H113"], "bonds_free_to_break_or_stay": ["Ti119–Cl121"]}, "outcome": "One saddle was found on the path. The path's largest rise is from the path's start to the products apart.", "values": [{"quantity": "barrier, with further reactions", "definition": "The energy of the saddle less that of the path's start. It isn't that of the equation as written, since other bonds have changed too (in the path's start, Hf110–Cl122 and O117–Ti119 formed, and Ti119–Cl122 parted).", "eV": {"r²SCAN+rVV10": 1.12, "HSE06-D3(BJ)": 1.16, "rev-vdW-DF2": 1.02, "RPBE": 1.04, "ωB97M-V": 1.26}, "agreement": "The slab's 4 methods with dispersion span 0.24 eV, or 21% of r²SCAN+rVV10's value.", "zero_point_term_to_add_eV": {"r²SCAN+rVV10": -0.14}}, {"quantity": "saddle's energy from the gas"}, {"quantity": "reverse barrier", "definition": "The energy of the saddle less that of the path's end.", "eV": {"r²SCAN+rVV10": 0.19, "HSE06-D3(BJ)": 0.23, "rev-vdW-DF2": 0.18, "RPBE": 0.17, "ωB97M-V": 0.32}, "agreement": "The slab's 4 methods with dispersion span 0.14 eV, or 74% of r²SCAN+rVV10's value.", "zero_point_term_to_add_eV": {"r²SCAN+rVV10": -0.05}}, {"quantity": "largest rise, with further reactions", "definition": "Each method's own largest rise from one state to a later one, between the reactants and the products, among the states that it calculated. In r²SCAN+rVV10 it's from the path's start to the products apart. It isn't that of the equation as written, since other bonds have changed too (in the path's start, Hf110–Cl122 and O117–Ti119 formed, and Ti119–Cl122 parted).", "eV": {"r²SCAN+rVV10": 1.23, "HSE06-D3(BJ)": 1.19, "rev-vdW-DF2": 1.08, "RPBE": 1.04, "ωB97M-V": 1.26}, "agreement": "The slab's 4 methods with dispersion span 0.18 eV, or 15% of r²SCAN+rVV10's value.", "zero_point_term_to_add_eV": {"r²SCAN+rVV10": -0.15}}, {"quantity": "reaction energy", "definition": "The energy of the products apart less that of the reactants apart. It's negative where the step releases energy. The surface after was relaxed from this path's end, and may not be in its lowest form.", "eV": {"r²SCAN+rVV10": -0.26, "HSE06-D3(BJ)": -0.27, "rev-vdW-DF2": -0.11, "RPBE": 0.35, "ωB97M-V": -0.35}, "agreement": "The slab's 4 methods with dispersion agree on the sign, and span 0.24 eV, or 92% of r²SCAN+rVV10's value. RPBE, without dispersion, has the opposite sign to r²SCAN+rVV10.", "zero_point_term_to_add_eV": {"r²SCAN+rVV10": -0.11}}, {"quantity": "reaction energy to the lowest product found", "definition": "The same equation's energy, to the lowest product of a separate search over sites and conformers, which a learned potential proposed and DFT relaxed. No path to that product was calculated. This case's series take this value. Its route or site, before it relaxed: at an OH on Hf, with the proton of a neighbour, an OH bonded to one Hf and one Si, with the protons on and beside the graft free to move. In it O104 is bonded to Si81 and Hf110; O105 is bonded to H115 and Si82; O111 is bonded to H113, Ti119 and Hf110; H113 is bonded to O111; O114 is bonded to H116 and Hf110; H115 is bonded to O105; H116 is bonded to O114; O117 is bonded to H118, Ti119 and Hf110; H118 is bonded to O117; Ti119 is bonded to O111, O117, Cl123, Cl120 and Cl122.", "eV": {"HSE06-D3(BJ)": -0.99, "rev-vdW-DF2": -0.8, "RPBE": -0.29, "ωB97M-V": -0.99}}, {"quantity": "reaction energy before anything leaves", "definition": "The energy of the path's end less that of the reactants apart.", "eV": {"r²SCAN+rVV10": -0.56, "HSE06-D3(BJ)": -0.53, "rev-vdW-DF2": -0.34, "RPBE": 0.62, "ωB97M-V": -0.59}, "agreement": "The slab's 4 methods with dispersion agree on the sign, and span 0.25 eV, or 45% of r²SCAN+rVV10's value. RPBE, without dispersion, has the opposite sign to r²SCAN+rVV10.", "zero_point_term_to_add_eV": {"r²SCAN+rVV10": -0.05}}, {"quantity": "desorption energy of what leaves", "definition": "The energy of the products apart less that of the path's end. It includes the surface's relaxation afterwards, and no barrier to it was searched for.", "eV": {"r²SCAN+rVV10": 0.3, "HSE06-D3(BJ)": 0.26, "rev-vdW-DF2": 0.24, "RPBE": -0.27, "ωB97M-V": 0.24}, "agreement": "The slab's 4 methods with dispersion agree on the sign, and span 0.06 eV, or 20% of r²SCAN+rVV10's value. RPBE, without dispersion, has the opposite sign to r²SCAN+rVV10.", "zero_point_term_to_add_eV": {"r²SCAN+rVV10": -0.06}}], "notes": ["In the search for the lowest product the protons around the graft could move. So its bridging O usually keeps an H, with a neighbouring group having lost one instead, and the graft can gain a further bond to the surface. The equation shows neither."], "states": {"about": "All of these are r²SCAN+rVV10's, unless a key names another method. An atom's number is its place in the cell, and a bonded neighbour is any atom within about 1.3 times the sum of the covalent radii, which at a saddle can be a mere contact. Energies count from the surface before the step, with any arriving gas far away. An imaginary wavenumber is from DFT's curvature along a direction that the optimiser's model gave, so its size is a lower limit. Stiff vibrations are the harmonic ones above 1300 cm⁻¹, of the atoms around the reacting bonds alone. A slab's gap and edges are those of the whole thin slab at its k-points, surface states and underside included, so they aren't the material's own. Where a molecule has no bound empty level, its LUMO is a state of its box. The dipole is the whole cell's, and is positive where its positive end is on top.", "in_order": [{"state": "the surface before the step", "is": "a minimum", "lengths_Å": {"O111–H113": 0.96}, "stiff_vibrations_per_cm": [3837], "bonded_neighbours_Å": {"O111": "H113 0.96, Hf110 2.03", "H113": "O111 0.96"}, "bader_charges_e": {"O111": -1.27, "H113": 0.59}, "gap_eV": {"r²SCAN+rVV10": 6.48, "HSE06-D3(BJ)": 7.47}, "band_edges_from_the_vacuum_eV": {"r²SCAN+rVV10": {"highest_filled": -7.73, "lowest_empty": -1.25}, "HSE06-D3(BJ)": {"highest_filled": -8.62, "lowest_empty": -1.15}}, "dipole_e_Å": 0.34}, {"state": "the arriving gas", "is": "a molecule of TiCl₄", "lengths_Å": {"Ti119–Cl121": 2.17}, "bonded_neighbours_Å": {"Ti119": "Cl123 2.17, Cl120 2.17, Cl121 2.17, Cl122 2.17", "Cl121": "Ti119 2.17"}, "bader_charges_e": {"Ti119": 2.03, "Cl121": -0.51}, "homo_lumo_gap_eV": {"r²SCAN+rVV10": 4.07, "HSE06-D3(BJ)": 5.11}}, {"state": "the path's start", "is": "a minimum", "energy_eV": -1.49, "lengths_Å": {"H113–Cl121": 2.76, "Ti119–O111": 2.06, "O111–H113": 0.97, "Ti119–Cl121": 2.2}, "stiff_vibrations_per_cm": [3731], "bonded_neighbours_Å": {"O111": "H113 0.97, Ti119 2.06, Hf110 2.20", "H113": "O111 0.97", "Ti119": "O111 2.06, O117 2.12, Cl121 2.20, Cl120 2.21, Cl123 2.22, Cl122 2.72", "Cl121": "Ti119 2.20"}, "bader_charges_e": {"O111": -1.26, "H113": 0.6, "Ti119": 2.15, "Cl121": -0.51, "sum over the atoms from the gas": -0.12}, "gap_eV": {"r²SCAN+rVV10": 3.44, "HSE06-D3(BJ)": 4.5}, "dipole_e_Å": -0.36, "other_bonds_since_the_reactants": "Hf110–Cl122 and O117–Ti119 formed, and Ti119–Cl122 parted"}, {"state": "the saddle", "is": "a saddle", "energy_eV": -0.37, "lengths_Å": {"H113–Cl121": 1.38, "Ti119–O111": 1.88, "O111–H113": 1.52, "Ti119–Cl121": 2.64}, "angles_deg": {"O111–H113–Cl121": 144, "Ti119–Cl121–H113": 60, "H113–O111–Ti119": 84, "Cl121–Ti119–O111": 73}, "imaginary_wavenumber_per_cm": 334, "stiff_vibrations_per_cm": [1818], "bonded_neighbours_Å": {"O111": "Ti119 1.88, Hf110 2.08", "H113": "Cl121 1.38", "Ti119": "O111 1.88, O117 2.16, Cl120 2.20, Cl123 2.24, Cl122 2.36, Cl121 2.64", "Cl121": "H113 1.38, Ti119 2.64"}, "bader_charges_e": {"O111": -1.21, "H113": 0.44, "Ti119": 2.16, "Cl121": -0.44}, "gap_eV": {"r²SCAN+rVV10": 3.22, "HSE06-D3(BJ)": 4.33}, "dipole_e_Å": -0.31, "other_bonds_since_the_reactants": "Hf110–Cl122 and O117–Ti119 formed"}, {"state": "the path's end", "is": "a minimum", "energy_eV": -0.56, "lengths_Å": {"H113–Cl121": 1.3, "Ti119–O111": 1.8, "O111–H113": 2.91, "Ti119–Cl121": 2.72}, "stiff_vibrations_per_cm": [2729], "bonded_neighbours_Å": {"O111": "Ti119 1.80, Hf110 2.07", "H113": "Cl121 1.30", "Ti119": "O111 1.80, O117 2.17, Cl120 2.21, Cl123 2.28, Cl122 2.38, Cl121 2.72", "Cl121": "H113 1.30, Ti119 2.72"}, "bader_charges_e": {"O111": -1.16, "H113": 0.36, "Ti119": 2.16, "Cl121": -0.32}, "gap_eV": {"r²SCAN+rVV10": 3.14, "HSE06-D3(BJ)": 4.27}, "dipole_e_Å": -0.51, "other_bonds_since_the_reactants": "Hf110–Cl122 and O117–Ti119 formed"}, {"state": "the surface after the step", "is": "a minimum", "lengths_Å": {"Ti119–O111": 1.75}, "bonded_neighbours_Å": {"O111": "Ti119 1.75, Hf110 2.10", "Ti119": "O111 1.75, O117 2.21, Cl120 2.22, Cl123 2.22, Cl122 2.36"}, "bader_charges_e": {"O111": -1.12, "Ti119": 2.13}, "gap_eV": {"r²SCAN+rVV10": 3.52, "HSE06-D3(BJ)": 4.63}, "band_edges_from_the_vacuum_eV": {"r²SCAN+rVV10": {"highest_filled": -7.74, "lowest_empty": -4.22}, "HSE06-D3(BJ)": {"highest_filled": -8.36, "lowest_empty": -3.74}}, "dipole_e_Å": -0.2, "other_bonds_since_the_reactants": "Hf110–Cl122 and O117–Ti119 formed"}, {"state": "the leaving gas", "is": "a molecule of HCl", "lengths_Å": {"H113–Cl121": 1.28}, "stiff_vibrations_per_cm": [2972], "bonded_neighbours_Å": {"H113": "Cl121 1.28", "Cl121": "H113 1.28"}, "bader_charges_e": {"H113": 0.29, "Cl121": -0.29}, "homo_lumo_gap_eV": {"r²SCAN+rVV10": 7.77, "HSE06-D3(BJ)": 8.29}}]}, "structures": {"about": "Positions in Å of the reacting groups and the atoms that hold them, with the vacuum along +z. The slab is periodic in its plane, so two bonded atoms may be printed a cell apart. The minima and saddles are r²SCAN+rVV10's.", "the path's start": "Hf110 2.80 11.35 15.33; O111 3.05 9.17 15.15; H113 2.35 8.76 14.62; O117 1.64 10.48 16.77; Ti119 2.75 8.72 17.13; Cl120 4.46 7.32 17.27; Cl121 1.12 7.33 16.63; Cl122 4.59 10.71 17.01; Cl123 2.41 9.15 19.29", "the saddle": "Hf110 2.81 11.37 15.24; O111 3.46 9.40 15.35; H113 2.47 8.24 15.43; O117 1.88 10.54 16.84; Ti119 3.52 9.19 17.23; Cl120 5.24 7.83 17.43; Cl121 1.89 7.33 16.28; Cl122 4.73 11.22 17.29; Cl123 2.62 9.04 19.27"}, "notes_on_the_results": {"doubts": ["By the path's start, Hf110–Cl122 and O117–Ti119 formed, and Ti119–Cl122 parted too. The equation doesn't show that, and the energies include it.", "This path's product lies 0.7 eV above the lowest that was found in r²SCAN+rVV10, so the rise to it is this path's alone, and the step's may be far lower."]}, "run_times": ["search for the lowest product with the learned potential PET-MAD and D3(BJ), 5 runs (117 to 123 atoms): 284 to 749 s each on 16 vCPUs (AMD EPYC, Intel Xeon).", "first guesses at the step's saddles with the learned potential PET-MAD and D3(BJ), 5 runs (117 to 123 atoms): 249 to 491 s each on 16 vCPUs (AMD EPYC, Intel Xeon).", "relaxations with a learned potential, and not DFT, 6 runs (115 to 123 atoms): 28 to 66 s each on one shared H100.", "checks of the proposed structures with the learned potential PET-MAD and D3(BJ), 6 runs (117 to 123 atoms): 30 to 665 s each on 8 vCPUs (AMD EPYC, Intel Xeon).", "r²SCAN+rVV10 relaxation in our DFT code, with the learned potential PET-MAD choosing the steps, 30 runs (112 to 123 atoms): 25 to 583 s each on 16 vCPUs (AMD EPYC, Intel Xeon).", "r²SCAN+rVV10 single point in our DFT code, with a search for lower electronic states, 33 runs (112 to 123 atoms): 40 to 207 s each on 16 vCPUs (AMD EPYC, Intel Xeon).", "r²SCAN+rVV10 relaxation of a molecule in our DFT code, with the learned potential PET-MAD choosing the steps, 4 runs (2 to 5 atoms): 12 to 29 s each on 8 vCPUs (AMD EPYC, Intel Xeon).", "r²SCAN+rVV10 single point of a molecule in our DFT code, with a search for lower electronic states, 4 runs (2 to 5 atoms): 15 to 31 s each on 8 vCPUs (AMD EPYC, Intel Xeon).", "search for the step's paths with the learned potential PET-MAD and D3(BJ) (123 atoms): 5,381 s on 16 vCPUs (AMD EPYC).", "searches for saddles and their ends with a learned potential, and not DFT, 3 runs (123 atoms): 18 to 138 s each on one shared H100.", "turning groups about their bonds, with no energies: 3 s on 4 vCPUs (AMD EPYC).", "r²SCAN+rVV10 search for saddles and their ends in our DFT code, with the learned potential PET-MAD choosing the steps (123 atoms): 2,001 s on 16 vCPUs (AMD EPYC).", "relaxations with the learned potential PET-MAD and D3(BJ), 2 runs (121 atoms): 104 to 208 s each on 16 vCPUs (AMD EPYC).", "rev-vdW-DF2 single point in our DFT code, with a search for lower electronic states, 2 runs (118 to 121 atoms): 55 to 124 s each on 16 vCPUs (AMD EPYC, Intel Xeon).", "RPBE single point in our DFT code, with a search for lower electronic states, 2 runs (118 to 121 atoms): 33 to 96 s each on 16 vCPUs (AMD EPYC, Intel Xeon).", "HSE06-D3(BJ) single point in our DFT code, with a search for lower electronic states (121 atoms): 18 s on one H100.", "ωB97M-V single point in our DFT code, with a search for lower electronic states (121 atoms): 32 s on one H100.", "rev-vdW-DF2 single point of a molecule in our DFT code, with a search for lower electronic states, 2 runs (2 to 5 atoms): 17 to 19 s each on 8 vCPUs (AMD EPYC, Intel Xeon).", "RPBE single point of a molecule in our DFT code, with a search for lower electronic states, 2 runs (2 to 5 atoms): 7 to 10 s each on 8 vCPUs (AMD EPYC, Intel Xeon).", "HSE06-D3(BJ) single point of a molecule in our DFT code, with a search for lower electronic states, 2 runs (2 to 5 atoms): 18 to 30 s each on 8 vCPUs (AMD EPYC, Intel Xeon).", "ωB97M-V single point of a molecule in our DFT code, with a search for lower electronic states, 2 runs (2 to 5 atoms): 50 to 73 s each on 8 vCPUs (AMD EPYC, Intel Xeon).", "HSE06-D3(BJ) single point in our DFT code, with a search for lower electronic states (118 atoms): 17 s on one H200.", "ωB97M-V single point in our DFT code, with a search for lower electronic states (118 atoms): 29 s on one H200.", "rev-vdW-DF2 single points on 4 structures in our DFT code, with a search for lower electronic states (123 atoms): 258 s on 16 vCPUs (AMD EPYC).", "RPBE single points on 4 structures in our DFT code, with a search for lower electronic states (123 atoms): 164 s on 16 vCPUs (AMD EPYC).", "HSE06-D3(BJ) single points on 4 structures in our DFT code, with a search for lower electronic states (123 atoms): 51 s on one H200.", "ωB97M-V single points on 4 structures in our DFT code, with a search for lower electronic states (123 atoms): 136 s on one H200.", "r²SCAN+rVV10 force constants by finite differences in our DFT code, 5 runs (118 to 123 atoms): 254 to 778 s each on 16 vCPUs (AMD EPYC, Intel Xeon).", "r²SCAN+rVV10 force constants by finite differences in our DFT code, 2 runs (2 to 5 atoms): 44 to 121 s each on 8 vCPUs (AMD EPYC, Intel Xeon)."]}